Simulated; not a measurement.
{"formula": "CdGa2S4", "space_group": "I-4", "property": "relaxed structure and ground state", "method": {"name": "RPBE", "program": "dft", "in_general": "The crystal is relaxed with density functional theory in a plane-wave PAW code, using RPBE, a GGA functional, with spin. DFT starts from a learned potential's guess (PET-MAD or PET-OMat) where that lies near the starting structure, and from the starting structure too where the guess goes far. A few collinear magnetic orders are tried wherever a moment survives, and the relaxation keeps the starting symmetry unless such an order lowers it. All this is at 0 K, for perfectly ordered crystals, without zero-point energy, spin–orbit coupling, a Hubbard U or long-range dispersion forces."}, "structure": {"cell": {"a": 5.749, "c": 10.514}, "sites": [["Cd", "2a", 0, 0, 0], ["Ga", "2b", 0, 0, 0.5], ["Ga", "2c", 0, 0.5, 0.25], ["S", "8g", 0.2379, 0.2222, 0.6329]], "relaxed_in": "RPBE", "starting_structure": "a measured one from the Crystallography Open Database", "before_relaxation": {"space_group": "I-4", "cell": {"a": 5.576, "c": 10.074}, "sites": [["Cd", "2a", 0, 0, 0], ["Ga", "2b", 0, 0, 0.5], ["Ga", "2c", 0, 0.5, 0.25], ["S", "8g", 0.23, 0.24, 0.64]]}}, "values": {"volume_Å3_per_atom": 24.82, "density_g_per_cm3": 3.63, "formation_energy_eV_per_atom": -0.665, "band_gap_eV": 2.04, "least_direct_gap_eV": 2.04, "magnetic_order": "none"}, "measured": ["Measured at an unlisted temperature: a = 5.576 Å and c = 10.074 Å (Hahn et al., Zeitschrift für anorganische und allgemeine Chemie 279, 241, 1955; COD 1537372). The relaxed volume is 10.9% larger. In the measured cell, the relaxed fractional coordinates put every atom within 0.13 Å of its measured place."], "notes_on_the_results": {"notes": ["Relaxed CdGa₂S₄: space group I-4, 7 atoms in the primitive cell, 24.82 Å³ per atom, 3.63 g/cm³", "Neighbours: Cd has 4 S at 2.60 Å [CdS₄ tetrahedron, angles 107 to 115°]. Ga1 has 4 S at 2.34 Å [GaS₄ tetrahedron]. Ga2 has 4 S at 2.33 Å [GaS₄ tetrahedron, angles 106 to 116°]. S has 2 Ga at 2.33 and 2.34 Å (113° apart) and 1 Cd at 2.60 Å. The shortest Cd–Ga distance is 3.89 Å and Ga–Ga 3.89 Å.", "Formation energy: −0.665 eV per atom, from hcp Cd (space group P6_3/mmc), α-Ga (space group Cmce) and orthorhombic S₈ (space group Fddd).", "Magnetism: no moments survive from a start with parallel spins.", "Band gap (RPBE): 2.04 eV, direct, at Γ."]}, "run_times": {"this_calculation": ["RPBE single point, 2 runs (7 atoms): 6 s (4×4×4 k-mesh, spin-polarised) and 7 s (245 k-points) on 4 vCPUs (AMD EPYC).", "RPBE relaxation (7 atoms, 4×4×4 k-mesh, 6 steps): 9 s on 4 vCPUs (AMD EPYC).", "RPBE single point with band energies, 2 runs (7 atoms, 4×4×4 k-mesh): 7 s (bands at 18 k-points) and 11 s (bands at 62 k-points) on 4 vCPUs (AMD EPYC).", "Together these used 2.7 vCPU-minutes."]}}